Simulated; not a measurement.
{"formula": "Ca2MnRuO6", "space_group": "P2_1/c", "property": "magnetic moments under pressure", "method": {"name": "r²SCAN+U (U = 1.7 eV on Mn), from cells of slightly less and more volume with the shape and atoms relaxed, at 0 K", "program": "dft", "known_error": "In our tests of r²SCAN on three strongly magnetic metals, the net moment's fall with pressure was within 12% of the measured one in two of them, but three times too small in YFe₂, and in 29 crystals whose d ln m/d ln V was 1 or more, another meta-GGA found no magnetic order in half, and typically differed by a factor of two in the rest."}, "notes": ["The remaining notes are on the crystal's structure and ground state.", "r²SCAN+U can choose the wrong magnetic order, or give one to a crystal that really has none."], "caution": "Some of these results are doubtful; see the notes after them.", "structure": {"cell": {"a": 5.358, "b": 5.511, "c": 9.216, "beta": 125.27}, "sites": [["Ca", "4e", 0.2623, 0.0531, 0.75], ["Mn", "2a", 0, 0, 0], ["Ru", "2d", 0.5, 0, 0.5], ["O", "4e", 0.1585, 0.0251, 0.2469], ["O", "4e", 0.254, 0.7038, 0.0467], ["O", "4e", 0.3455, 0.2088, 0.0464]], "relaxed_in": "r²SCAN+U (U = 1.7 eV on Mn)", "starting_structure": "a calculated one from the Materials Project"}, "values": {"log_moment_slope_with_log_volume": 1.27, "hydrostatic_bulk_modulus_GPa": 145}, "ground_state": {"method": "r²SCAN+U", "program": "dft", "energy_above_hull_meV_per_atom": 0, "magnetic_order": "ferrimagnetic"}, "notes_on_the_results": {"notes": ["With 2% less and more volume (steps of 0.02 in ln V), and the shape and atoms relaxed, in the same magnetic order, the pressure changes by +2.90 and −2.91 GPa, which is a bulk modulus of 145 GPa. Each 1% of volume changes a by 0.48%, b by 0.46% and c by 0.14%, and the angles too.", "The integral of the spin density's size, which is 0.64 μB per atom, changes by −2.90% when squeezed and by +2.20% when stretched, so d ln m/d ln V is 1.27. The net moment doesn't change.", "Its elastic constants didn't settle whether the structure is mechanically stable, and these results are for it with its symmetry kept.", "The remaining notes are on the crystal's structure and ground state.", "The crystal comes out as a metal with its U, which suits insulators: a U favours moments, and an order of charges or orbitals that would open a gap can be missed.", "The ground state leaves out spin–orbit coupling, which is strong on Ru, and can change or remove the moments, and with them the order and any gap."]}, "run_times": {"this_property": ["r²SCAN+U relaxation in a fixed cell, 9 runs (20 atoms, 420 k-points, spin-polarised): from 1.8 min (3 steps) to 4.0 min (5 steps) on 16 vCPUs (Intel Xeon), summing to 22 min."]}}